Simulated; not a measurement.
{"formula": "NiPd5Au2", "space_group": "Pbam", "property": "magnetocrystalline anisotropy and orbital moments", "method": {"name": "r²SCAN with spin–orbit coupling, in the projected form, by second variation, summed by tetrahedra, without the spins' canting", "program": "dft", "known_error": "On 20 ferromagnetic metals in our tests, given their measured structures and orders, it had the measured easy direction for 16 and the anisotropy constant within a factor of two for 10, but another order can reverse its sign. r²SCAN has no unique form for spins that can tilt. On 60 random magnets with small cells, in the DFT code but with smearing, older PAW data and coarser k-meshes, the spin–orbit part in its multicollinear form, which we trust less, differed from the projected form's by a median of 21%, and had the other sign for 6."}, "notes": ["With so heavy an element, second variation can be a third off a self-consistent result.", "The anisotropy is for 0 K, and includes the dipolar energy. We haven't tested the orbital moments against measurements.", "An element's sites are numbered as they come in the structure.", "The remaining notes are on the crystal's structure and ground state.", "r²SCAN can give a metal moments that are too large, or that the real one lacks, and can choose the wrong order."], "caution": "Some of these results are doubtful; see the notes after them.", "structure": {"cell": {"a": 5.579, "b": 11.082, "c": 3.928}, "sites": [["Ni", "2a", 0, 0, 0], ["Pd", "2c", 0, 0.5, 0], ["Pd", "4g", -0.0006, 0.2449, 0], ["Pd", "4h", 0.2557, 0.6215, 0.5], ["Au", "4h", 0.2506, 0.8756, 0.5]], "relaxed_in": "r²SCAN", "starting_structure": "a calculated one from the Alexandria database"}, "values": {"anisotropy_constant_MJ_per_m3": 0.065, "anisotropy_energy_meV_per_magnetic_atom": 0.049, "easy_axis": "b", "hard_axis": "a", "direction_is_clear_of_the_k_point_error": false, "spin_magnetisation_T": 0.19, "orbital_moments_μB": {"spins along b": {"Ni": 0.073, "Pd1": 0.023, "Pd2": 0.014, "Pd3": 0.011, "Au": 0.011}, "spins along c": {"Ni": 0.069, "Pd1": 0.017, "Pd2": 0.014, "Pd3": 0.012, "Au": 0.012}}}, "ground_state": {"method": "r²SCAN", "program": "dft", "energy_above_hull_meV_per_atom": 24, "magnetic_order": "ferromagnetic"}, "notes_on_the_results": {"notes": ["Spin–orbit coupling is added to the collinear state by second variation. In r²SCAN the spin moments within atomic spheres are Ni 1.28, Pd1 0.15, Pd2 0.13, Pd3 0.16 μB.", "The easiest direction comes out as b. Spins along c cost 0.049 meV per magnetic atom more, and along a, the hardest, 0.220. The barrier between the first two is K = 0.065 MJ/m³, to within about 0.034 from the k-points and how they are summed. K is too near its error, so which direction is easier isn't settled.", "In meV per magnetic atom, the energy along c less that along b is made of +0.070 from spin–orbit coupling in second variation with smearing, −0.019 from removing the smearing and −0.002 from the dipolar fields between the atoms (without a sample's shape). Half the change in each element's spin–orbit energy is Ni −0.026, Pd +0.008, Au +0.112. That splits what two elements cause together equally between them, and would add up to the first part if second order were exact. Here the shares add up to +0.094, which is far from it, so they are at best a rough guide to which element causes the anisotropy.", "Orbital moments are means over a site's atoms, projected on orthogonalised (Löwdin) atomic orbitals, in second variation, and positive where parallel to the atom's spin.", "The anisotropy field 2|K|/M would be 0.87 T and the hardness 1.53, but no field, magnetic hardness or energy product is given as a value, since K's sign isn't settled.", "The dipolar part is summed over the spin density of the run without spin–orbit coupling. It leaves out each atom's field on itself, taking an atom to be all the points that lie nearest to it.", "In its projected form, r²SCAN sees the spin density only along the direction that is being tested, so a tilt of the spins away from that direction has no exchange field. Symmetry lets the spins cant when they lie along some of these directions. The projected form leaves out the energy of that canting, which can exceed the whole anisotropy, and reverse its sign.", "The finest k-mesh has 1,728 points. The directions' energies are summed on it by tetrahedra, which have no smearing but converge more slowly with the k-mesh. The density, the spin and orbital moments and the elements' shares have a Gaussian smearing of 0.1 eV. The PAW data and the cutoff, of 528 eV, are the defaults of the DFT code."]}, "run_times": {"this_property": ["r²SCAN single point (16 atoms, 216 k-points, spin-polarised): 2.1 min on 8 vCPUs (Intel Xeon).", "NumPy and SciPy, dipolar sum over the spin density: 12 s on 8 vCPUs (Intel Xeon).", "r²SCAN single point with force-theorem magnetic anisotropy, continued from the converged state (16 atoms, 216 k-points, 1,728-point k-mesh for the non-self-consistent bands, spin-polarised): 17 min on 8 vCPUs (Intel Xeon).", "Together these used 2.5 vCPU-hours."]}}